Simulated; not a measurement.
{"formula": "Mn2B", "space_group": "I4/mcm", "property": "formation and cohesive energy", "units": {"formation energy": "eV per atom", "cohesive energy": "eV per atom"}, "notes": ["The measured volume is a single paper's, mostly at room temperature, and other papers' can differ from it by 1 or 2%.", "These energies are for 0 K, without zero-point motion, and without spin–orbit coupling unless their method names it.", "The starting structure is a measured one from the Crystallography Open Database, with 6 atoms in the primitive cell.", "Each ground state has the lowest of a few collinear magnetic orders, which needn't be the real crystal's.", "A method without structure_from relaxed the crystal itself. Its time sums all of its runs on this crystal, with any search of magnetic orders. A method with structure_from starts from that ground state, whose runs its time leaves out, and so does one with relaxed_again_from, which then relaxes the crystal by its own method. Runs on elements and free atoms, which many crystals share, are mostly left out too. Machines differ, so like runs' times can differ severalfold. K-points are counted before symmetry."], "calculated": {"learned potentials": [{"method": "MACE-MPA-0 (a learned potential that was trained on PBE), at its own relaxed structure and not DFT's", "program": "UPET 0.3.1; MACE 0.3.16; ASE 3.30", "values": {"formation energy": -0.404}, "vCPU_hours": 0.36, "longest_run": "The learned potentials MACE-MPA-0, PET-MAD, PET-OMat and PET-OMATPES, relaxation in each (16 atoms): 43 s on 4 vCPUs (AMD EPYC)", "time_is_shared_with": ["PET-OMATPES", "PET-OMat"]}, {"method": "PET-OMat (a learned potential that was trained on PBE), at its own relaxed structure and not DFT's", "program": "UPET 0.3.1; MACE 0.3.16; ASE 3.30", "values": {"formation energy": -0.38}, "vCPU_hours": 0.36, "longest_run": "The learned potentials MACE-MPA-0, PET-MAD, PET-OMat and PET-OMATPES, relaxation in each (16 atoms): 43 s on 4 vCPUs (AMD EPYC)", "time_is_shared_with": ["PET-OMATPES", "MACE-MPA-0"]}, {"method": "PET-OMATPES (a learned potential that was trained on r²SCAN), at its own relaxed structure and not DFT's", "program": "UPET 0.3.1; MACE 0.3.16; ASE 3.30", "notes": ["In our tests against r²SCAN, PET-OMATPES's formation energies were typically 0.05 eV too low for each Mn (with a scatter of 0.07)."], "values": {"formation energy": -0.314}, "vCPU_hours": 0.36, "longest_run": "The learned potentials MACE-MPA-0, PET-MAD, PET-OMat and PET-OMATPES, relaxation in each (16 atoms): 43 s on 4 vCPUs (AMD EPYC)", "time_is_shared_with": ["PET-OMat", "MACE-MPA-0"]}], "the local density approximation": [{"method": "LDA", "program": "our DFT code", "notes": ["Its PAW files were made for PBE, and in tests two programs' LDA formation energies typically differed by 0.01 eV per atom, and by 0.02 in oxides."], "values": {"formation energy": -0.443}, "volume_above_measured_percent": -10.7, "magnetic_order": "none", "vCPU_hours": 0.27, "longest_run": "Our DFT code, LDA relaxation (6 atoms, 9×9×9 k-mesh, spin-polarised, 7 steps): 16 s on 16 vCPUs (AMD EPYC)"}], "GGAs": [{"method": "AM05", "program": "VASP 6.6.1", "values": {"formation energy": -0.52}, "volume_above_measured_percent": -8.8, "magnetic_order": "none", "notes_on_the_results": {"notes": ["Its formation energy is from fcc Mn (space group Fm-3m, not its usual form) and α-rhombohedral B (space group R-3m)."]}}, {"method": "BLYP", "program": "our DFT code", "values": {"formation energy": -0.267}, "volume_above_measured_percent": -0.7, "magnetic_order": "antiferromagnetic", "vCPU_hours": 0.65, "longest_run": "Our DFT code, BLYP single point (6 atoms, 12×12×12 k-mesh, spin-polarised): 44 s on 4 vCPUs (Intel Xeon)"}, {"method": "PBE", "program": "VASP 6.6.1", "values": {"formation energy": -0.395}, "volume_above_measured_percent": -4.5, "magnetic_order": "antiferromagnetic"}, {"method": "PBE", "program": "our DFT code", "values": {"formation energy": -0.397}, "volume_above_measured_percent": -4.6, "magnetic_order": "antiferromagnetic", "vCPU_hours": 0.38, "longest_run": "Our DFT code, PBE single point with band energies (6 atoms, 12×12×12 k-mesh, bands at 621 k-points, spin-polarised): 24 s on 16 vCPUs (AMD EPYC)"}, {"method": "PBEsol", "program": "our DFT code", "values": {"formation energy": -0.443}, "volume_above_measured_percent": -8.3, "magnetic_order": "antiferromagnetic, undecided", "vCPU_hours": 0.46, "longest_run": "Our DFT code, PBEsol single point (6 atoms, 12×12×12 k-mesh, spin-polarised): 21 s on 4 vCPUs (AMD EPYC)"}, {"method": "PBEsol", "program": "VASP 6.6.1", "values": {"formation energy": -0.44}, "volume_above_measured_percent": -8.2, "magnetic_order": "antiferromagnetic, undecided"}, {"method": "revPBE", "program": "our DFT code", "values": {"formation energy": -0.39}, "volume_above_measured_percent": -2.6, "magnetic_order": "antiferromagnetic", "vCPU_hours": 0.45, "longest_run": "Our DFT code, revPBE single point with band energies (6 atoms, 12×12×12 k-mesh, bands at 621 k-points, spin-polarised): 23 s on 16 vCPUs (AMD EPYC)"}, {"method": "RPBE", "program": "our DFT code", "values": {"formation energy": -0.387}, "volume_above_measured_percent": -1.8, "magnetic_order": "antiferromagnetic", "vCPU_hours": 0.58, "longest_run": "Our DFT code, RPBE single point (6 atoms, 12×12×12 k-mesh, spin-polarised): 45 s on 4 vCPUs (Intel Xeon)"}], "GGAs with dispersion forces": [{"method": "BEEF-vdW", "program": "VASP 6.6.1", "values": {"formation energy": -0.393}, "volume_above_measured_percent": -2.9, "magnetic_order": "antiferromagnetic"}, {"method": "optB86b-vdW", "program": "VASP 6.6.1", "values": {"formation energy": -0.443}, "volume_above_measured_percent": -6.3, "magnetic_order": "antiferromagnetic"}, {"method": "optB88-vdW", "program": "VASP 6.6.1", "values": {"formation energy": -0.387}, "volume_above_measured_percent": -4.8, "magnetic_order": "antiferromagnetic"}, {"method": "PBE+D3", "program": "our DFT code", "values": {"formation energy": -0.476}, "volume_above_measured_percent": -7.0, "magnetic_order": "antiferromagnetic", "vCPU_hours": 0.41, "longest_run": "Our DFT code, PBE+D3 relaxation (6 atoms, 9×9×9 k-mesh, spin-polarised, 8 steps): 20 s on 16 vCPUs (Intel Xeon)"}, {"method": "rev-vdW-DF2", "program": "VASP 6.6.1", "values": {"formation energy": -0.439}, "volume_above_measured_percent": -6.3, "magnetic_order": "antiferromagnetic"}, {"method": "revPBE+D3", "program": "our DFT code", "values": {"formation energy": -0.496}, "volume_above_measured_percent": -7.4, "magnetic_order": "antiferromagnetic", "vCPU_hours": 0.41, "longest_run": "Our DFT code, revPBE+D3 relaxation (6 atoms, 9×9×9 k-mesh, spin-polarised, 7 steps): 18 s on 4 vCPUs (AMD EPYC)"}, {"method": "rVV10", "program": "VASP 6.6.1", "values": {"formation energy": -0.396}, "volume_above_measured_percent": -3.8, "magnetic_order": "antiferromagnetic"}, {"method": "vdW-DF-cx", "program": "VASP 6.6.1", "values": {"formation energy": -0.472}, "volume_above_measured_percent": -7.3, "magnetic_order": "antiferromagnetic", "notes_on_the_results": {"notes": ["Its formation energy is from antiferromagnetic fcc Mn (space group Fm-3m, not its usual form) and α-rhombohedral B (space group R-3m)."]}}, {"method": "vdW-DF2", "program": "VASP 6.6.1", "values": {"formation energy": -0.264}, "volume_above_measured_percent": 0.6, "magnetic_order": "antiferromagnetic"}, {"method": "vdW-DF3-opt2", "program": "VASP 6.6.1", "values": {"formation energy": -0.443}, "volume_above_measured_percent": -6.7, "magnetic_order": "antiferromagnetic", "notes_on_the_results": {"notes": ["Its formation energy is from antiferromagnetic fcc Mn (space group Fm-3m, not its usual form) and α-rhombohedral B (space group R-3m)."]}}, {"method": "BEEF-vdW, with its ensemble's spread", "program": "VASP 6.6.1", "relaxed_again_from": "r²SCAN", "magnetic_order_of_its_ground_state": "ferrimagnetic", "uncertainty_of_the_calculation": {"formation energy": 0.1}, "values": {"formation energy": -0.393}}], "meta-GGAs": [{"method": "LAK", "program": "VASP 6.6.1", "values": {"formation energy": -0.068}, "volume_above_measured_percent": 11.4, "magnetic_order": "antiferromagnetic"}, {"method": "MS2", "program": "VASP 6.6.1", "notes": ["In our tests on magnetic metals, MS2's runs in VASP on one structure settled in states up to 0.17 eV per atom apart."], "values": {"formation energy": -0.384}, "volume_above_measured_percent": -1.5, "magnetic_order": "antiferromagnetic", "notes_on_the_results": {"notes": ["Its formation energy is from antiferromagnetic distorted δ-Mn (space group I4/mmm, not its usual form) and α-rhombohedral B (space group R-3m)."]}}, {"method": "revTPSS", "program": "VASP 6.6.1", "notes": ["In our tests this functional took one or more elements, which it isn't run on, to energies that seem too low by over 0.1 eV per atom. A compound could do the same."], "values": {"formation energy": -0.477}, "volume_above_measured_percent": -6.1, "magnetic_order": "antiferromagnetic"}, {"method": "r²SCAN", "program": "our DFT code", "values": {"formation energy": -0.273, "cohesive energy": 4.49}, "volume_above_measured_percent": -1.5, "magnetic_order": "ferrimagnetic", "vCPU_hours": 0.51, "longest_run": "Our DFT code, r²SCAN single point (6 atoms, 12×12×12 k-mesh, spin-polarised): 34 s on 4 vCPUs (AMD EPYC)", "notes_on_the_results": {"notes": ["Its formation energy is from antiferromagnetic δ-Mn (space group Im-3m, lower in r²SCAN than its usual form) and α-rhombohedral B (space group R-3m)."]}}, {"method": "r²SCAN", "program": "VASP 6.6.1", "values": {"formation energy": -0.269, "cohesive energy": 4.48}, "volume_above_measured_percent": -1.1, "magnetic_order": "ferrimagnetic", "notes_on_the_results": {"notes": ["Its formation energy is from antiferromagnetic δ-Mn (space group Im-3m, lower in r²SCAN than its usual form) and α-rhombohedral B (space group R-3m)."]}}, {"method": "r²SCAN", "program": "ABINIT 10.8.3", "values": {"formation energy": -0.259}, "volume_above_measured_percent": -1.0, "magnetic_order": "ferrimagnetic", "notes_on_the_results": {"notes": ["Its formation energy is from antiferromagnetic δ-Mn (space group Im-3m, lower in r²SCAN than its usual form) and α-rhombohedral B (space group R-3m)."]}}, {"method": "r²SCAN+D3", "program": "our DFT code", "values": {"formation energy": -0.313}, "volume_above_measured_percent": -2.7, "magnetic_order": "ferrimagnetic", "vCPU_hours": 0.59, "longest_run": "Our DFT code, r²SCAN+D3 single point (6 atoms, 192 k-points, spin-polarised): 37 s on 4 vCPUs (AMD EPYC)"}, {"method": "r²SCAN+D4", "program": "our DFT code", "values": {"formation energy": -0.315}, "volume_above_measured_percent": -2.5, "magnetic_order": "ferrimagnetic", "vCPU_hours": 0.8, "longest_run": "Our DFT code, r²SCAN+D4 relaxation (6 atoms, 9×9×9 k-mesh, spin-polarised, 8 steps): 42 s on 16 vCPUs (Intel Xeon)"}, {"method": "r²SCAN+rVV10", "program": "our DFT code", "values": {"formation energy": -0.308, "cohesive energy": 4.72}, "volume_above_measured_percent": -2.3, "magnetic_order": "ferrimagnetic", "vCPU_hours": 1.0, "longest_run": "Our DFT code, r²SCAN+rVV10 single point (6 atoms, 192 k-points, spin-polarised): 71 s on 4 vCPUs (AMD EPYC)", "notes_on_the_results": {"notes": ["Its formation energy is from antiferromagnetic δ-Mn (space group Im-3m, lower in r²SCAN+rVV10 than its usual form) and α-rhombohedral B (space group R-3m)."]}}, {"method": "SCAN", "program": "VASP 6.6.1", "values": {"formation energy": -0.286}, "volume_above_measured_percent": -1.4, "magnetic_order": "antiferromagnetic"}], "hybrid functionals": [{"method": "B3LYP", "program": "our DFT code", "values": {"formation energy": 0.145}, "volume_above_measured_percent": 22.6, "magnetic_order": "ferromagnetic", "vCPU_hours": 6.1, "longest_run": "Our DFT code, B3LYP relaxation (6 atoms, 6×6×6 k-mesh, spin-polarised, 7 steps): 5.5 min on 16 vCPUs (AMD EPYC)"}, {"method": "HSE06", "program": "our DFT code", "values": {"formation energy": 0.178}, "volume_above_measured_percent": 21.7, "magnetic_order": "ferromagnetic", "vCPU_hours": 5.8, "longest_run": "Our DFT code, HSE06 relaxation (6 atoms, 6×6×6 k-mesh, spin-polarised, 8 steps): 5.4 min on 16 vCPUs (AMD EPYC)"}, {"method": "HSEsol", "program": "our DFT code", "values": {"formation energy": 0.107}, "volume_above_measured_percent": 17.1, "magnetic_order": "ferromagnetic", "vCPU_hours": 7.3, "longest_run": "Our DFT code, HSEsol relaxation (6 atoms, 6×6×6 k-mesh, spin-polarised, 15 steps): 11 min on 16 vCPUs (Intel Xeon)"}, {"method": "PBE0", "program": "our DFT code", "values": {"formation energy": 0.175}, "volume_above_measured_percent": 22.1, "magnetic_order": "ferromagnetic", "vCPU_hours": 7.9, "longest_run": "Our DFT code, PBE0 relaxation (6 atoms, 6×6×6 k-mesh, spin-polarised, 6 steps): 8.6 min on 16 vCPUs (AMD EPYC)"}, {"method": "r²SCAN0", "program": "our DFT code", "values": {"formation energy": 0.239}, "volume_above_measured_percent": 28.3, "magnetic_order": "ferromagnetic", "vCPU_hours": 10, "longest_run": "Our DFT code, r²SCAN0 relaxation (6 atoms, 6×6×6 k-mesh, spin-polarised, 10 steps): 17 min on 16 vCPUs (Intel Xeon)"}, {"method": "r²SCANh", "program": "our DFT code", "values": {"formation energy": 0.037}, "volume_above_measured_percent": 2.3, "magnetic_order": "antiferromagnetic, undecided", "vCPU_hours": 4.2, "longest_run": "Our DFT code, r²SCANh relaxation (6 atoms, 6×6×6 k-mesh, spin-polarised, 9 steps): 3.9 min on 16 vCPUs (Intel Xeon)"}], "the RPA": [{"method": "RPA", "program": "VASP 6.6.1", "structure_from": "r²SCAN", "magnetic_order_of_its_ground_state": "ferrimagnetic", "qualified_as": {"formation energy": "from α-Mn"}, "uncertainty_of_the_calculation": {"formation energy": 0.05, "cohesive energy": 0.09}, "notes": ["In our two tests on magnetic alloys the RPA was no surer than r²SCAN.", "The RPA's orbitals, r²SCAN's and not PBEsol's, were chosen here partly because they matched measured energies and volumes slightly better, in tests that may have included this crystal."], "values": {"formation energy": -0.29, "cohesive energy": 3.8}}]}, "without_a_value": [{"methods": ["PBE+U in our DFT code"], "why": "Our set-up doesn't run it: PBE+U's Hubbard U and elements' energies were fitted to oxides, and don't hold in an alloy."}, {"methods": ["r²SCAN-L in VASP"], "why": "Our set-up doesn't run it."}, {"methods": ["OFR2 in VASP"], "why": "Our set-up doesn't run it."}, {"methods": ["AFQMC on cohesion, on r²SCAN in our DFT code"], "why": "Our set-up doesn't run it: As it's set up here, AFQMC walks closed shells at one k-point, so it takes only an insulator without moments, and this crystal isn't one."}, {"methods": ["diffusion Monte Carlo on cohesion, on r²SCAN in our DFT code"], "why": "Our set-up doesn't run it: As it's set up here, diffusion Monte Carlo takes only an insulator without moments, and this crystal isn't one."}], "notes_on_the_results": {"notes_on_several_methods": [{"methods": ["BLYP", "PBE", "PBEsol", "revPBE", "RPBE", "BEEF-vdW"], "note": "Its formation energy is from α-Mn (space group I-43m, taken as ferrimagnetic, unlike the real metal) and α-rhombohedral B (space group R-3m)."}, {"methods": ["optB86b-vdW", "optB88-vdW", "PBE+D3", "rev-vdW-DF2", "revPBE+D3", "rVV10", "vdW-DF2", "revTPSS"], "note": "Its formation energy is from antiferromagnetic γ-Mn (space group I4/mmm, not its usual form) and α-rhombohedral B (space group R-3m)."}, {"methods": ["BEEF-vdW, with its ensemble's spread", "r²SCAN", "r²SCAN+D3", "r²SCAN+D4", "r²SCAN+rVV10", "RPA"], "note": "Its ground state is ferrimagnetic by opposed spins, unequal in size or number, on sites that are all alike in the starting structure."}, {"methods": ["LAK", "r²SCAN+D3", "r²SCAN+D4", "SCAN", "B3LYP", "HSE06", "HSEsol", "PBE0", "r²SCAN0", "r²SCANh"], "note": "Its formation energy is from antiferromagnetic δ-Mn (space group Im-3m, not its usual form) and α-rhombohedral B (space group R-3m)."}]}}